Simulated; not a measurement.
{"formula": "Ca3PtSn3Bi2", "space_group": "P-62m", "property": "band gap", "method": {"name": "HSE06, without phonons or spin–orbit coupling, but for the values that name the coupling", "program": "dft", "known_error": "In our tests HSE06 closed several narrow gaps, of up to 0.3 eV, and an optical one of 0.75 eV. A zero can also be false where the real crystal has a lower symmetry."}, "structure": {"cell": {"a": 8.09, "c": 4.359}, "sites": [["Ca", "3f", 0.3825, 0, 0], ["Pt", "1a", 0, 0, 0], ["Sn", "3g", 0.7754, 0, 0.5], ["Bi", "2d", "1/3", "2/3", 0.5]], "relaxed_in": "r²SCAN+rVV10", "starting_structure": "a calculated one from the Alexandria database"}, "values": {"band_gap_eV": 0.0, "band_gap_with_spin_orbit_eV": 0.0}, "ground_state": {"method": "r²SCAN+rVV10", "program": "dft", "energy_above_hull_meV_per_atom": 71, "band_gap_eV": 0.0, "band_gap_with_spin_orbit_eV": 0.0, "magnetic_order": "none"}, "notes_on_the_results": {"notes": ["When HSE06 is made self-consistent with spin–orbit coupling, there is still no gap."]}, "run_times": {"this_property": ["HSE06 single point with band energies (9 atoms, 96 k-points, bands at 6 k-points): 67 s on 16 vCPUs (AMD EPYC).", "r²SCAN+SOC single point with band energies (9 atoms, 128 k-points, with a search for the band edges over many further k-points): 10 s on 16 vCPUs (AMD EPYC).", "HSE06+SOC single point with band energies (9 atoms, 96 k-points, bands at 4 k-points): 3.6 min on 32 vCPUs (AMD EPYC).", "r²SCAN single point, 2 runs (9 atoms): 9 s (54 k-points) and 28 s (432 k-points) on 4 vCPUs (AMD EPYC).", "r²SCAN single point with band energies (9 atoms, 225 k-points, bands at 98 k-points): 11 s on 16 vCPUs (AMD EPYC).", "Together these used 2.4 vCPU-hours."]}}